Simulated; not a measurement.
{"formula": "Cs2Ag2SrI6", "space_group": "C2/m", "property": "Bader charges", "method": {"name": "r²SCAN+rVV10, with Bader's analysis of the density", "program": "our DFT code", "known_error": "In our tests on over 100 crystals, our DFT code's and VASP's mean charges of an element differed by 0.01 e in the median, and by about 0.3 e at most, in perchlorates, where our DFT code's match a calculation with all the electrons."}, "notes": ["A Bader charge is not an oxidation state: in a salt it's usually smaller, and in an alloy it also counts how the atoms share the space.", "Our own script averages the atoms' charges, and gives any maximum of the density on a bond between two like atoms of a non-metal or metalloid to those atoms.", "The values leave out spin–orbit coupling.", "The remaining notes are on the crystal's structure and ground state.", "r²SCAN+rVV10 puts Cu's and Ag's filled d levels too high, so such a compound's gap is typically 1 to 2 eV too narrow, and can close."], "caution": "The crystal's structure or ground state is in some doubt; see the notes after the results.", "values": {"mean_charges_e": {"Cs": 0.85, "Ag": 0.32, "Sr": 1.53, "I": -0.65}, "mean_basin_volumes_Å3": {"Cs": 43.9, "Ag": 25.0, "Sr": 20.3, "I": 55.3}}, "structure": {"cell": {"a": 15.645, "b": 8.617, "c": 8.597, "beta": 120.99}, "sites": [["Cs", "4i", 0.246, 0, 0.7184], ["Ag", "4i", 0.4391, 0, 0.3051], ["Sr", "2a", 0, 0, 0], ["I", "4i", 0.2377, 0, 0.1563], ["I", "8j", 0.0546, 0.2509, 0.3176]], "relaxed_in": "r²SCAN+rVV10", "starting_structure": "a calculated one from the Alexandria database"}, "ground_state": {"method": "r²SCAN+rVV10", "program": "our DFT code", "energy_above_hull_meV_per_atom": 64, "magnetic_order": "none"}, "notes_on_the_results": {"notes": ["The remaining notes are on the crystal's structure and ground state.", "The crystal's relaxation moved far from the starting structure."]}, "run_times": {"this_property": ["Our DFT code, r²SCAN+rVV10 single point with Bader charges (11 atoms, 72 k-points): 10 s on 16 vCPUs (AMD EPYC)."]}}